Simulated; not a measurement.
{"formula": "Ag5VO4F2", "space_group": "Amm2", "property": "band gap", "method": {"name": "HSE06, without phonons or spin–orbit coupling, but for the values that name the coupling", "program": "dft", "known_error": "In our tests on nine compounds of Cu with an early transition metal, HSE06 was usually too wide, by 0.3 eV on average, and in two such oxides of Ag it was within 0.25."}, "notes": ["Coordinates of k are in the reciprocal axes of the conventional cell."], "values": {"band_gap_eV": 1.99, "gap_type": "indirect", "valence_top_at": "zone-boundary point k = (0.5, 0.5, 0.5)", "conduction_bottom_at": "Γ", "least_direct_gap_eV": 2.33, "least_direct_gap_at": "Γ", "band_gap_with_spin_orbit_eV": 1.97}, "structure": {"cell": {"a": 6.962, "b": 8.994, "c": 5.486}, "sites": [["Ag", "2a", 0, 0, 0], ["Ag", "8f", 0.2508, 0.1645, 0.3723], ["V", "2b", 0.5, 0, 0.8457], ["O", "4c", 0.3033, 0, 0.0364], ["O", "4e", 0.5, 0.1568, 0.6656], ["F", "4d", 0, 0.1875, 0.6635]], "relaxed_in": "r²SCAN", "starting_structure": "a calculated one from the Alexandria database"}, "ground_state": {"method": "r²SCAN", "program": "dft", "energy_above_hull_meV_per_atom": 24, "band_gap_eV": 1.02, "magnetic_order": "none"}, "notes_on_the_results": {"notes": ["The gap with spin–orbit coupling is HSE06's, less the 0.02 eV that the coupling takes from the gap in r²SCAN on this structure."]}, "run_times": {"this_property": ["HSE06 single point with band energies (12 atoms, 90 k-points, bands at 5 k-points): 35 s on 16 vCPUs (AMD EPYC).", "r²SCAN+SOC single point with band energies (12 atoms, 60 k-points, with a search for the band edges over many further k-points): 37 s on 16 vCPUs (AMD EPYC).", "Together these used 19 vCPU-minutes.", "Of these, the runs added for a study of the band edges with spin–orbit coupling (methods run: r²SCAN+SOC) used 9.9 vCPU-minutes.", "A calculation may also rest on runs that weren't added for it."]}}